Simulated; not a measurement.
{"formula": "P2TeS6", "space_group": "R3", "property": "point defect", "of": {"defect": "Se on S's site", "site": ["S", "9b", 0, 0.6828, 0.1427]}, "method": {"name": "r²SCAN+rVV10 supercell at one k-point, searched from several starting structures in PBEsol, corrected for its size, and set against HSE06's band edges", "program": "VASP 6.6.1, with our DFT code for the band edges and the permittivity, and pydefect 0.10.1 for the correction"}, "notes": ["Charges from +2 to −4 were calculated, in a supercell of 54 atoms whose images lie 11.4 Å apart. There, at one mean-value k-point, away from Γ, VASP relaxed 24 defect structures with PBEsol, and then, with r²SCAN+rVV10, the best at each charge that the defect held. A relaxation stops, often at its first step in the second functional, once it is predicted to gain under 4 meV more in the first or 8 meV in the second, and that gain is counted. One that runs out of steps may have up to 50 meV left. The size correction (after Kumagai and Oba) uses a static permittivity of 6 to 32 by axis. Of two sites it is on the one that is lowest at a charge of 0, by 0.02 eV in PBEsol. Its other charges were started only there, and on another site its levels may differ.", "An electron that might trap itself beside it wasn't sought. Only the nearest neighbours are listed, so longer bonds may be left out.", "The remaining notes are on the crystal's structure and ground state.", "The gap in r²SCAN+rVV10 is typically 20 to 30% too narrow, by our tests.", "With spin–orbit coupling a gap in r²SCAN+rVV10 is usually too narrow, so it needn't be nearer the real one than the gap without."], "caution": "Some of these results are doubtful; see the notes after them.", "structure": {"cell": {"a": 6.141, "c": 19.541}, "sites": [["P", "3a", 0, 0, 0], ["P", "3a", 0, 0, 0.1136], ["Te", "3a", 0, 0, 0.3896], ["S", "9b", 0, 0.6828, 0.1427], ["S", "9b", -0.0084, 0.3126, 0.9712]], "relaxed_in": "r²SCAN+rVV10", "starting_structure": "a guess, made by putting other elements into another crystal's structure, and relaxing or resizing it with learned potentials"}, "values": {"stable_charges": null, "transition_levels": null, "formation_energy_with_fermi_level_at_valence_band_top_eV": null, "formation_energy_with_fermi_level_in_mid_gap_eV": null}, "ground_state": {"method": "r²SCAN+rVV10", "program": "our DFT code", "energy_above_hull_meV_per_atom": 0, "magnetic_order": "none"}, "notes_on_the_results": {"notes": ["The band edges are HSE06's, by our DFT code, 2.0 eV apart. Aligned by the mean electrostatic potential, HSE06's valence-band top lies 0.21 eV below r²SCAN+rVV10's, and its conduction-band bottom 0.17 eV above r²SCAN+rVV10's, whose gap is 1.62 eV with the supercell's settings. These values leave out spin–orbit coupling, which narrows the ground state's gap by 0.17 eV. Unless it is said below, a deep level stays put while those edges move, so its depth changes by that edge's shift.", "The defect's levels aren't settled, since at a charge of −4 the whole cell rearranged. Started from the same rearrangement, the perfect supercell gains nothing that matters in PBEsol, so the rearrangement is the defect's own, and reaches too far for this cell.", "The study goes on without counting those runs of the defect, so none of the numbers below is settled. That leaves no calculated state at a charge of −4, though one there may be stable. It may lie far lower, so any formation energy below may be far too high, and any charge beyond those that were calculated is a guess. As the Fermi level rises through the gap, the defect's charge goes from 0 to −2, then −3. (0/−2) lies 1.37 eV above the valence-band top and 0.62 eV below the conduction-band bottom. It takes more than one electron at once (negative U), and there the charge −1 lies 0.10 eV higher. (−2/−3) lies 1.54 eV above the valence-band top and 0.45 eV below the conduction-band bottom.", "At a charge of 0, it has 1 P at 2.20 Å, where S had 1 P at 2.03 Å. At a charge of −2, it has 1 P at 2.23 Å and 1 Te at 2.69 Å, where S had 1 P at 2.03 Å and 1 Te at 2.69 Å, and 2 S atoms have moved 0.7 to 0.8 Å off their sites. At a charge of −3, with one unpaired electron and 68% of the atoms' spin on one Te and one S, it has 1 P at 2.24 Å and 1 Te at 2.67 Å, where S had 1 P at 2.03 Å and 1 Te at 2.69 Å, and 2 S atoms have moved 0.7 to 0.9 Å off their sites.", "Formation energy, not settled: 0.13 eV with the Fermi level in mid-gap (0.13 eV at the valence-band top and −1.56 eV at the conduction-band bottom), under the conditions of growth that favour the defect most, with chemical potentials, counted from the elements at 0 K, of −0.05 eV for Se and −0.05 eV for S, in equilibrium with solid P₂S₇ from the Materials Project, solid P₄S₁₀ from the Materials Project and solid Te₂Se from our own calculations. Where the energy is below zero, the defect would form until it had moved the Fermi level.", "At a charge of −2 the defect can capture a hole from the valence-band top, which frees 1.27 eV. Its luminescence isn't settled, since its levels aren't, so these numbers are only for information. The atoms then move, by 4.2 amu^½ Å in mass-weighted distance, and give 0.39 eV to phonons, so the emission peaks at 0.88 eV. By the forces that set off that motion, the phonons' mean energy is 27 meV, and so the Huang–Rhys factor is 15. That makes the band 0.24 eV wide at half its height in the cold, and 0.35 eV at 300 K. The two states' parabolas cross 0.49 eV up, which is the classical barrier to capture without light. Any error in HSE06's gap passes into these energies. This capture is at the level (−1/−2), 1.27 eV above the valence-band top and 0.72 eV below the conduction-band bottom. That isn't among the levels above, since the state at a charge of −1 misses being stable by 0.10 eV where it comes nearest. In that state, with one unpaired electron and 50% of the atoms' spin on one Te, it has 1 P at 2.22 Å, where S had 1 P at 2.03 Å.", "At a charge of −4 at least one starting structure didn't settle, or rearranged the whole cell, and is left out.", "These further numbers aren't settled. A state at a charge of −4 isn't counted, since the whole cell rearranged. If it is counted, then by r²SCAN+rVV10's own states, at +2, 0, −1, −2, −3 and −4, (−3/−4) lies 0.08 eV below the conduction-band bottom."], "on_the_method": {"known_error": "This sort of defect wasn't checked systematically, but donors' levels deeper than 0.1 eV were 0.4 eV from measured ones on average, and anion vacancies' 0.6 eV; formation energies were 0.5 eV off for Schottky and Frenkel pairs, nearly all in halides, and a like calculation of neutral oxygen vacancies was 0.8 eV off."}}, "run_times": {"this_property": ["Our DFT code, r²SCAN single point, 2 runs (9 atoms): 8 s (4×4×4 k-mesh) and 14 s (200 k-points) on 4 vCPUs (AMD EPYC).", "Our DFT code, r²SCAN single point with band energies, 3 runs (9 atoms, 4×4×4 k-mesh): from 30 s (bands at 30 k-points) to 37 s (bands at 49 k-points) on 4 vCPUs (Intel Xeon), summing to 1.7 min.", "Our DFT code, HSE06 single point with band energies (9 atoms, 4×4×4 k-mesh, bands at 3 k-points): 92 s on 16 vCPUs (AMD EPYC).", "Our DFT code, r²SCAN single point with band energies (9 atoms, 98 k-points, bands at 4 k-points): 6 s on 4 vCPUs (AMD EPYC).", "Our DFT code, r²SCAN DFPT Γ-point phonons, permittivity and Born charges with their ground state (9 atoms, 81 k-points, further k-points of its own for the field's response): 22 s on 16 vCPUs (AMD EPYC).", "pydefect, finite-size charge corrections, 31 runs: 2 to 4 s each on 4 vCPUs (AMD EPYC), summing to 86 s.", "Its runs, timed or not, include those on the perfect crystal, and any on an element, but not those behind its hull of competing phases."]}}